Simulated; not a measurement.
{"formula": "Ba8Rh3Se", "space_group": "R-3m", "property": "a calculation that gave no result", "of": {"calculation": "magnetocrystalline anisotropy", "settings": {"functional": "r2SCAN", "self-consistent": false}}, "method": {"name": "magnetocrystalline anisotropy, for the crystal as relaxed in r²SCAN+rVV10", "program": "dft"}, "notes": ["The remaining notes are on the crystal's structure and ground state.", "r²SCAN+rVV10 can give a metal moments that are too large, or that the real one lacks, and can choose the wrong order."], "caution": "The crystal's structure or ground state is in some doubt; see the notes after the results.", "structure": {"cell": {"a": 9.137, "c": 21.667}, "sites": [["Ba", "6c", 0, 0, 0.2453], ["Ba", "18h", 0.1579, 0.8421, 0.093], ["Rh", "9d", 0.5, 0, 0.5], ["Se", "3b", 0, 0, 0.5]], "relaxed_in": "r²SCAN+rVV10", "starting_structure": "a calculated one from the Alexandria database"}, "ground_state": {"method": "r²SCAN+rVV10", "program": "dft", "energy_above_hull_meV_per_atom": 50, "magnetic_order": "ferromagnetic", "kind_of_order_is_decided_in_this_method": false}, "notes_on_the_results": {"notes": ["The anisotropy is not settled, since the spins' response to spin–orbit coupling could not be solved.", "The remaining notes are on the crystal's structure and ground state.", "The magnetic order is undecided, since a rougher run with opposed spins, which are slight within the atomic spheres, ended near or below parallel spins and wasn't followed up."]}, "run_times": {"this_calculation": ["r²SCAN single point with force-theorem magnetic anisotropy, stopped by an error (12 atoms, 80 k-points, spin-polarised): 60 s on 16 vCPUs (AMD EPYC)."]}}